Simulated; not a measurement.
{"formula": "NiPdTe3", "space_group": "Pm", "property": "optical response and colour of a metal", "method": {"name": "r²SCAN", "program": "dft", "known_error": "In our tests on 21 metals, its reflectance near 633 nm missed the measured one by 4 percentage points in the median, but by 19 to 28 in copper, TiN and AuAl₂, and in an earlier test by 38 in VN."}, "notes": ["The spectrum is that of independent particles, without local fields or spin–orbit coupling. The free electrons' damping isn't calculated, but taken as 0.1 eV. The transitions between bands are smeared by 0.1 eV, and their lifetimes, which would smooth peaks and dips, are left out.", "A reflectance is a flat surface's at normal incidence, and the colour is that of its mirror reflection in daylight. They and ε are means over polarisations. The film is free-standing and has that mean ε, and the sunlight is AM1.5G. The sphere is far smaller than the wavelength, and a value for a range is a mean over photon energy.", "The lowest plasmon is taken as the first energy at which ε₁ rises through zero with an ε₂ under 2, or under 5 if that zero is sharp. The strongest peak of energy loss can lie far higher. Over 8 eV ε₁ often grazes zero, so the plasmon can be many eV wide, and another zero could have counted. Its energy hasn't been tested against measurement."], "values": {"unscreened_plasma_energy_of_free_electrons_eV": 3.64, "least_unscreened_plasma_energy_over_polarisations_eV": 2.6, "polarisation_of_plasmon_and_onset": "in the direction in which the crystal conducts best", "lowest_plasmon_eV": 17.32, "interband_onset_eV": null, "reflectance_percent": {"450 nm": 59, "550 nm": 63, "633 nm": 67, "650 nm": 67}, "permittivity_at_633_nm": {"ε1": -12, "ε2": 20}, "interband_ε2": {"0.5 eV": 71, "0.75 eV": 71, "1 eV": 43, "1.25 eV": 40, "1.5 eV": 34, "2 eV": 19, "3 eV": 8.6, "5 eV": 5.1}, "plasmonic_quality_−ε1/ε2_at_633_nm": 0.58, "colour_CIELAB": {"L*": 84, "a*": 1, "b*": 4, "C*": 4}, "sunlight_absorbed_by_an_opaque_piece_percent": 35, "daylight_through_a_10_nm_film_percent": 26, "width_of_hyperbolic_range_eV": 0.0, "absorption_of_a_small_sphere_in_water_um2_per_um3": {"400 to 700 nm": 20, "700 to 1350 nm": 3.9}, "mean_interband_ε2_from_800_to_2500_nm": 51}, "structure": {"cell": {"a": 5.519, "b": 3.77, "c": 6.197, "beta": 113.47}, "sites": [["Ni", "1a", 0, 0, 0], ["Pd", "1b", 0.4479, 0.5, 0.3118], ["Te", "1a", 0.5756, 0, 0.643], ["Te", "1b", 0.2012, 0.5, 0.8521], ["Te", "1b", 0.914, 0.5, 0.2359]], "relaxed_in": "r²SCAN", "starting_structure": "a calculated one from the Alexandria database"}, "ground_state": {"method": "r²SCAN", "program": "dft", "energy_above_hull_meV_per_atom": 91, "magnetic_order": "none"}, "notes_on_the_results": {"notes": ["The free electrons' plasma energy is 3.64 eV (4.2 along b, 4.0 at 4° from a and 2.6 nearly perpendicular to the ab plane). The plasmon is given for light polarised in the direction in which the crystal conducts best. That polarisation's ε₁ first rises through zero at 0.52 eV, but with an ε₂ of 78 that is too damped to count as a plasmon. The lowest zero that is sharp, or has little loss, is the plasmon at 17.32 eV.", "Up to 8 eV, the mean ε₂ of the transitions between bands has a local peak of 73 at 0.6 eV. For light polarised in the direction in which the crystal conducts best, the ε₂ of the transitions between bands is already over 1 at 0.3 eV, the lowest energy that is looked at, so no onset is given. A clear window, in which it stays under 1 just above the plasmon, is looked for only where the plasmon lies under 5 eV.", "At 633 nm, depending on the polarisation, the reflectance runs from 62 to 72%, a contrast of 10 points.", "The absorption of a small sphere of it in water has no strong, clear peak between 0.5 and 5 eV, but rises to 63 μm² per μm³ by 5 eV. The sphere's plasmon needs ε₁ near −3.5 and a small ε₂.", "From 3.96 eV to 6.26 eV, ε₁ is negative for one polarisation and positive for another, and that is the widest of several such stretches. But to count as hyperbolic it has to be larger in size than ε₂ in both, and no such range is 0.05 eV wide. Within that stretch it comes nearest at 5.68 eV, where ε is −1.5 + 5.5i at 28° from c and 1.6 + 5.9i along b."]}, "run_times": {"this_property": ["r²SCAN single point with independent-particle optics (5 atoms, 504 k-points, 252-point k-mesh for the optics, 88 bands, k·p interpolation between the k-points): 88 s on 4 vCPUs (AMD EPYC)."]}}